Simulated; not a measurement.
{"formula": "K3Y2ScS6", "space_group": "C2/m", "property": "spin–orbit splittings at the band edges", "method": {"name": "r²SCAN with spin–orbit coupling", "program": "dft", "known_error": "In our tests on 11 semiconductors with no atom heavier than tellurium, r²SCAN's split-off energies were typically 5% under the measured ones (in Carrier and Wei, arXiv:cond-mat/0403409), while its gaps are usually too narrow, and its spin splittings have had only one test against measurement (Sakano et al., arXiv:1205.3005)."}, "notes": ["The bands, and so the gap, were made self-consistent with spin–orbit coupling, with no atom moved.", "The crystal has an inversion, which with time reversal keeps every level twofold, so no band's spins are split.", "Coordinates of k are in the reciprocal axes of the conventional cell.", "The remaining notes are on the crystal's structure and ground state.", "The gap in r²SCAN+rVV10 is typically 20 to 30% too narrow, by our tests."], "values": {"r²SCAN_gap_without_the_coupling_eV": 2.48, "r²SCAN_gap_with_the_coupling_eV": 2.45, "valence_top_at": "Γ", "conduction_bottom_at": "zone-boundary point k = (0, 1, 0)", "valence_spin_splitting_meV": 0, "valence_spin_splitting_coefficient_α_eV_Å": 0, "conduction_spin_splitting_meV": 0, "conduction_spin_splitting_coefficient_α_eV_Å": 0}, "structure": {"cell": {"a": 6.85, "b": 11.867, "c": 7.606, "beta": 107.5}, "sites": [["K", "2a", 0, 0, 0], ["K", "4g", 0, 0.3313, 0], ["Y", "4h", 0, 0.1664, 0.5], ["Sc", "2d", 0, 0.5, 0.5], ["S", "4i", 0.2461, 0, 0.7012], ["S", "8j", 0.2275, 0.3394, 0.7007]], "relaxed_in": "r²SCAN+rVV10", "starting_structure": "a calculated one from the Alexandria database"}, "ground_state": {"method": "r²SCAN+rVV10", "program": "dft", "energy_above_hull_meV_per_atom": 8, "magnetic_order": "none"}, "notes_on_the_results": {"notes": ["Without the coupling, neither edge is a threefold level that lies clear of the other bands, so no split-off energy is given."]}, "run_times": {"this_property": ["r²SCAN single point (12 atoms, 40 k-points): 12 s on 4 vCPUs (Intel Xeon).", "r²SCAN single point (12 atoms, 180 k-points): 10 s on 16 vCPUs (Intel Xeon).", "r²SCAN single point with band energies (12 atoms, 40 k-points, bands at 76 k-points): 10 s on 16 vCPUs (Intel Xeon).", "r²SCAN single point with band energies, 2 runs (12 atoms, 40 k-points): 13 s (bands at 18 k-points) and 19 s (bands at 10 k-points) on 4 vCPUs (Intel Xeon).", "r²SCAN+SOC single point with band energies (12 atoms, 40 k-points, with a search for the band edges over many further k-points): 16 s on 16 vCPUs (Intel Xeon).", "Together these used 13 vCPU-minutes."]}}